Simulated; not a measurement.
{"material": "YB₁₂ on GaN(000-1)", "family": "contacts to nitride semiconductors", "design": {"semiconductor": "GaN", "face": "(000-1)", "contact": "YB12"}, "name": "YB₁₂ on GaN(000-1)", "semiconductor": "GaN", "semiconductor_face": "(000-1)", "contact": "YB12", "contact_structure": "relaxed from COD 2310102", "contact_space_group": "Fm-3m", "spin": "none, so any magnetic order is left out", "terminating_element": null, "segregated_element": null, "method": "Periodic cells of alternating semiconductor and contact, each with two interfaces and its own orientation of the contact, which takes the strain. The learned potential PET-MAD chose each cell's endings and arrangement. Our DFT code then relaxed all but the semiconductor's middle in r²SCAN (PAW, 480 eV). A barrier joins r²SCAN's Fermi level to the bulk's HSE06 band edges through the electrostatic potential in that middle, with spin–orbit coupling in the valence edge. It is the named face's, and the interface energy is the mean of that face's and the opposite one's. The interface energy is against the bulk semiconductor and the strained contact, whose strain energy is the learned potential's, at the chemical potentials given, which are in the middle of any range that is left free, and against the pure element for any added atoms. That with no reservoir has each cell at the potentials that favour it least, of those that the two crystals allow. A relaxation has settled once its forces are under 0.12 eV/Å and the next step promises under 0.03 eV, or once they are under 0.35 eV/Å and two steps have gained under 0.03 eV.", "check_against_measurements": {"summary": "This method failed its comparison with measurements on such contacts. Against published electron barriers of 13 contacts on GaN and AlN, it was 1.16 eV off (root mean square), though studies of n-type and p-type layers differ by more than that among themselves. Within one study, the difference between two contacts was 1.00 eV off, which is worse than the 0.42 eV of predicting none. AlGaN₂, BN, most compounds and interface energies are unchecked. That comparison came before the search was made to favour stoichiometric faces, and a rerun of most of its cases was still worse than predicting none. The calculated gaps of GaN and AlN are 3.15 and 5.61 eV, against a measured 3.43 (Liu et al., MRS Proceedings) and 6.02 (Physical Review B 82, 075208, 2010). So these values are this method's, and aren't known to be a real contact's.", "properties": {}}, "notes": ["with one cell, the barrier is that of the arrangement found, and another search could give a different one", "on this polar face the barrier is rough, as the potential's slope in the semiconductor's middle is followed in a straight line to the face", "every interface is clean and at 0 K; the search lets the outer 3 to 4 Å of each crystal mix, which for a reactive metal can take up most or all of the contact, as that may be only 11 Å thick", "the search is short and can miss the lowest arrangement, and the barriers have no image lowering or band bending", "the k-mesh is shifted to leave out the zone's centre, so states at a band's very edge aren't sampled; a negative barrier means that the Fermi level lies in the band, and its size is rough", "VASP supplied the band edges' small steps from the k-mesh to the true extrema, and the spin–orbit shift", "in choosing the cells, any more or less N than a stoichiometric face has was priced at whichever end of the semiconductor's range of chemical potentials favours it least", "the search could add or remove outer atoms, so the element that meets the contact needn't be the one that usually ends this face"], "caution": "Some of these results are doubtful; see the notes after them.", "electron_barrier_eV": -0.02, "hole_barrier_eV": 3.17, "hse06_band_gap_eV": 3.15, "interface_energy_J_per_m2": 1.21, "interface_energy_with_no_reservoir_J_per_m2": 2.0, "values_are": "means over the cells", "cells_without_a_result": 0, "barrier_standard_error_eV": 0.27, "barrier_standard_error_is": "from the 0.27 eV by which such a contact's cells usually scatter", "chemical_potentials_against_the_elements_eV": {"Ga": -0.65, "N": -0.65, "Y": -1.74, "B": -0.14}, "cells": [{"contact_face": "(111)", "contact_strains_percent": [4.3, 4.3], "area_angstrom2": 26.4, "formula": "B39Ga24N26Y4", "electron_barrier_eV": -0.02, "hole_barrier_eV": 3.17, "interface_energy_J_per_m2": 1.21, "rough_electron_barrier_at_the_opposite_face_eV": 0.12, "k_mesh": [6, 6, 1], "largest_force_eV_per_angstrom": 0.114, "relaxation_settled": true, "thickest_mixed_layer_angstrom": 0.1, "contact_atoms": 43, "contact_atoms_over_3.6_angstrom_from_the_semiconductors": 26, "structure_from_the_learned_potential": {"lattice_angstrom": [[4.783, 2.761, 0.0], [-4.783, 2.761, 0.0], [0.241, -0.033, 35.819]], "species": ["B", "B", "B", "B", "B", "B", "B", "B", "B", "Y", "B", "B", "B", "N", "N", "Y", "Ga", "Ga", "N", "N", "N", "Ga", "Ga", "Ga", "Ga", "N", "N", "N", "Ga", "Ga", "Ga", "N", "N", "N", "Ga", "Ga", "Ga", "N", "N", "N", "Ga", "Ga", "Ga", "N", "N", "N", "Ga", "Ga", "Ga", "N", "N", "N", "Ga", "Ga", "Ga", "N", "N", "N", "Ga", "Ga", "Ga", "N", "N", "N", "B", "B", "B", "B", "B", "B", "B", "B", "B", "B", "B", "B", "Y", "B", "B", "B", "B", "B", "B", "B", "B", "B", "B", "B", "B", "Y", "B", "B", "B"], "cartesian_positions_angstrom": [[3.006, 1.811, -13.844], [-0.221, 3.657, -13.784], [1.384, 4.638, -13.84], [1.381, 0.909, -13.828], [-0.25, 1.779, -13.709], [2.974, 3.644, -13.705], [2.006, 1.922, -12.417], [0.311, 2.683, -12.292], [1.754, 3.797, -12.341], [4.59, 2.728, -11.66], [-2.194, 3.664, -11.147], [-0.808, 2.683, -10.87], [-2.463, 2.052, -10.882], [-1.322, 1.382, -10.079], [-3.229, 3.165, -10.065], [1.54, 2.708, -10.075], [-1.465, 1.041, -8.085], [-3.181, 3.492, -8.06], [1.625, 2.743, -7.673], [-0.021, -0.002, -7.424], [-1.584, 2.778, -7.359], [-0.185, 3.768, -8.224], [-1.587, 2.766, -5.427], [-0.005, -0.007, -5.46], [1.597, 2.761, -5.578], [-3.195, 3.7, -4.9], [3.173, 3.668, -4.897], [0.027, 3.673, -4.89], [-3.188, 3.682, -2.917], [3.188, 3.682, -2.917], [0.0, 3.682, -2.917], [-1.594, 2.761, -2.277], [0.0, 0.0, -2.277], [1.594, 2.761, -2.277], [-1.594, 2.761, -0.32], [0.0, 0.0, -0.32], [1.594, 2.761, -0.32], [-3.188, 3.682, 0.32], [3.188, 3.682, 0.32], [0.0, 3.682, 0.32], [-3.188, 3.682, 2.277], [3.188, 3.682, 2.277], [0.0, 3.682, 2.277], [-1.594, 2.761, 2.917], [0.0, 0.0, 2.917], [1.594, 2.761, 2.917], [-1.593, 2.764, 4.882], [0.001, 0.003, 4.854], [1.595, 2.764, 4.856], [-3.202, 3.691, 5.513], [3.189, 3.668, 5.513], [0.014, 3.693, 5.512], [0.036, 3.708, 7.454], [1.557, 0.944, 7.454], [3.19, 3.643, 7.455], [-1.594, 2.765, 7.949], [1.593, 2.765, 8.181], [-4.783, 2.764, 8.194], [-1.593, 2.766, 9.814], [1.594, 2.766, 10.17], [0.001, 0.005, 10.193], [-1.606, 1.031, 10.726], [-3.09, 3.643, 10.729], [-0.086, 3.623, 10.732], [-1.61, 1.684, 12.115], [-2.522, 3.319, 12.118], [-0.653, 3.289, 12.12], [-0.1, 1.849, 13.37], [-1.563, 4.516, 13.374], [-3.135, 1.912, 13.387], [1.436, 0.943, 13.518], [3.234, 3.539, 13.517], [0.091, 3.794, 13.532], [-1.159, 1.798, 14.907], [-2.659, 2.874, 14.918], [-0.986, 3.64, 14.92], [1.589, 2.754, 15.561], [-0.587, 0.895, 16.283], [-3.727, 2.838, 16.304], [-0.493, 4.577, 16.307], [3.15, 3.666, 17.73], [1.583, 4.567, 17.72], [0.006, 1.816, 17.729], [0.001, 3.622, 17.742], [-1.588, 4.565, 17.782], [-3.153, 3.662, 17.795], [0.513, 4.589, 19.192], [3.709, 2.785, 19.21], [0.522, 0.92, 19.222], [-1.596, 2.744, 19.899], [1.066, 3.675, 20.559], [2.661, 2.764, 20.588], [1.031, 1.851, 20.595]]}, "structure_relaxed_in_r2scan": {"lattice_angstrom": [[4.783, 2.761, 0.0], [-4.783, 2.761, 0.0], [0.297, -0.043, 35.886]], "species": ["B", "B", "B", "B", "B", "B", "B", "B", "B", "Y", "B", "B", "B", "N", "N", "Y", "Ga", "Ga", "N", "N", "N", "Ga", "Ga", "Ga", "Ga", "N", "N", "N", "Ga", "Ga", "Ga", "N", "N", "N", "Ga", "Ga", "Ga", "N", "N", "N", "Ga", "Ga", "Ga", "N", "N", "N", "Ga", "Ga", "Ga", "N", "N", "N", "Ga", "Ga", "Ga", "N", "N", "N", "Ga", "Ga", "Ga", "N", "N", "N", "B", "B", "B", "B", "B", "B", "B", "B", "B", "B", "B", "B", "Y", "B", "B", "B", "B", "B", "B", "B", "B", "B", "B", "B", "B", "Y", "B", "B", "B"], "cartesian_positions_angstrom": [[2.926, 1.818, -13.907], [-0.312, 3.669, -13.844], [1.288, 4.652, -13.857], [1.279, 0.922, -13.859], [-0.336, 1.793, -13.813], [2.889, 3.665, -13.78], [1.931, 1.932, -12.466], [0.244, 2.678, -12.379], [1.71, 3.783, -12.383], [4.528, 2.74, -11.738], [-2.236, 3.669, -11.218], [-0.901, 2.664, -11.026], [-2.523, 2.035, -10.93], [-1.361, 1.404, -10.13], [-3.263, 3.176, -10.113], [1.455, 2.699, -10.078], [-1.443, 1.034, -8.11], [-3.139, 3.479, -8.079], [1.7, 2.706, -7.656], [0.015, 0.038, -7.391], [-1.558, 2.76, -7.347], [-0.178, 3.817, -8.233], [-1.571, 2.763, -5.438], [0.013, 0.004, -5.463], [1.621, 2.754, -5.604], [-3.173, 3.702, -4.87], [3.185, 3.668, -4.868], [0.046, 3.674, -4.879], [-3.188, 3.682, -2.917], [3.188, 3.682, -2.917], [0.0, 3.682, -2.917], [-1.594, 2.761, -2.277], [0.0, 0.0, -2.277], [1.594, 2.761, -2.277], [-1.594, 2.761, -0.32], [0.0, 0.0, -0.32], [1.594, 2.761, -0.32], [-3.188, 3.682, 0.32], [3.188, 3.682, 0.32], [0.0, 3.682, 0.32], [-3.188, 3.682, 2.277], [3.188, 3.682, 2.277], [0.0, 3.682, 2.277], [-1.594, 2.761, 2.917], [0.0, 0.0, 2.917], [1.594, 2.761, 2.917], [-1.596, 2.764, 4.887], [-0.001, 0.002, 4.857], [1.593, 2.764, 4.86], [-3.204, 3.691, 5.507], [3.188, 3.669, 5.508], [0.011, 3.693, 5.507], [0.033, 3.71, 7.457], [1.553, 0.944, 7.457], [3.189, 3.644, 7.458], [-1.597, 2.767, 7.939], [1.591, 2.766, 8.166], [-4.785, 2.766, 8.187], [-1.598, 2.77, 9.809], [1.589, 2.768, 10.168], [-0.005, 0.008, 10.208], [-1.617, 1.035, 10.704], [-3.091, 3.649, 10.708], [-0.089, 3.622, 10.712], [-1.626, 1.685, 12.111], [-2.518, 3.333, 12.115], [-0.654, 3.284, 12.116], [-0.116, 1.854, 13.342], [-1.557, 4.504, 13.341], [-3.13, 1.922, 13.356], [1.438, 0.934, 13.518], [3.235, 3.549, 13.513], [0.081, 3.787, 13.532], [-1.158, 1.792, 14.907], [-2.671, 2.867, 14.914], [-0.991, 3.64, 14.916], [1.6, 2.758, 15.644], [-0.581, 0.909, 16.288], [-3.726, 2.813, 16.307], [-0.517, 4.583, 16.312], [3.154, 3.665, 17.738], [1.588, 4.575, 17.748], [-0.005, 1.823, 17.749], [-0.006, 3.636, 17.758], [-1.603, 4.562, 17.785], [-3.162, 3.666, 17.788], [0.525, 4.588, 19.215], [3.705, 2.772, 19.218], [0.524, 0.923, 19.229], [-1.601, 2.747, 19.91], [1.062, 3.676, 20.579], [2.658, 2.746, 20.582], [1.026, 1.836, 20.584]]}}], "notes_on_the_results": {"notes": ["at electron barriers under 0.29 eV the Fermi level is inside r²SCAN's own conduction band, whose electrons may hold the barrier up", "the search could add or remove atoms at the chemical potentials given, as if from a reservoir, and the interface energy includes what that gained; had the two crystals been their only source, with pure elements left over, the same cells would give 2.00 J/m², or less if those elements reacted in turn"]}, "run_times": ["structure search with the learned potential PET-MAD (93 atoms): 574 s on 16 vCPUs (AMD EPYC).", "r²SCAN relaxation in our DFT code (93 atoms): 78 s on 16 vCPUs (AMD EPYC).", "r²SCAN single point in our DFT code (93 atoms): 159 s on 16 vCPUs (AMD EPYC)."]}